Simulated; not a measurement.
{"formula": "CeNiGa2", "space_group": "Cmmm", "property": "orbital make-up of the electronic states", "method": {"name": "r²SCAN, with Löwdin's projections of the states", "program": "our DFT code", "known_error": "In our tests on 61 crystals, our DFT code and VASP agreed within 0.05 eV on a centre and 1 point on a share nine times in ten, but another choice of orbitals often changes a share by 10 to 60% of itself, and typically moves a centre by 0.1 eV, or by 0.3 for an early metal's d and 0.7 for a metal's p."}, "notes": ["Our DFT code projects the states on free atoms' orbitals, made orthogonal by Löwdin's method, and our own script averages over energy, so counts and shares are approximate.", "A shell's centre is the mean energy of the middle 80% of its filled states, over all its element's atoms, and its marks are the means around their 10% and 90% points. Its count includes its share of the bonds, so a formally empty shell has one too.", "Energies are from the Fermi level, and states are counted down to −12 eV, or −17 for Ce 5d, Ga 4s and Ga 4p. A shell may have gaps between its marks, so its centre is a mean and needn't be a level. Weight in a distant band can pull a mark far out, and the centre too.", "Densities of states are of both spins, and are converged to about 5%, except beside narrow peaks and in dips. Those at the Fermi level are averaged over about 0.1 eV, so beside a steep edge they take in its tail.", "The rest of the states lies in shells that aren't named, such as most elements' outer s, or in no orbital, as between the atoms. Most metals' empty p shells aren't projected on, so their neighbours' counts and shares take in part of that weight.", "The d shell of Ce is wide enough to take in part of the neighbours' states, so its weight in the filled states and at the Fermi level can be too high.", "These states are calculated without spin–orbit coupling, which would split Ce 4f.", "The remaining notes are on the crystal's structure and ground state.", "r²SCAN leaves the 4f electron of trivalent Ce at the Fermi level, which can make an insulator a metal. A partly filled 4f shell has several states in r²SCAN, and a calculation can end in one that is up to 0.1 eV per atom above the lowest.", "r²SCAN can give a metal moments that are too large, or that the real one lacks, and can choose the wrong order."], "caution": "The crystal's structure or ground state is in some doubt; see the notes after the results.", "values": {"filled_shells": {"Ce 5d": {"electrons_per_atom": 2.2, "centre_eV": -2.22, "lower_mark_eV": -6.6, "upper_mark_eV": -0.3}, "Ce 4f": {"electrons_per_atom": 1.1, "centre_eV": -0.34, "lower_mark_eV": -1.5, "upper_mark_eV": -0.1}, "Ni 3d": {"electrons_per_atom": 8.8, "centre_eV": -2.03, "lower_mark_eV": -3.2, "upper_mark_eV": -1.1}, "Ga 4s": {"electrons_per_atom": 1.1, "centre_eV": -6.49, "lower_mark_eV": -8.7, "upper_mark_eV": -3.1}, "Ga 4p": {"electrons_per_atom": 2.2, "centre_eV": -2.48, "lower_mark_eV": -6.6, "upper_mark_eV": -0.4}}, "states_at_the_fermi_level_per_eV_per_atom": 0.79, "mean_states_per_eV_per_atom_in_ranges_from_the_fermi_level": {"−1.5 to 0 eV": 0.91, "−0.3 to 0 eV": 1.17, "0 to 0.3 eV": 0.74, "0 to 1.5 eV": 1.83}, "shares_at_the_fermi_level_percent": {"Ce 4f": 36, "Ga 4p": 24, "Ce 5d": 22, "Ni 3d": 14, "Ga 4s": 1, "the rest": 3}, "states_at_the_fermi_level_per_eV_per_atom_of_its_element": {"Ce 5d": 0.71, "Ce 4f": 1.13, "Ni 3d": 0.45, "Ga 4s": 0.017, "Ga 4p": 0.37}}, "structure": {"cell": {"a": 4.176, "b": 17.429, "c": 4.165}, "sites": [["Ce", "4i", 0, 0.3586, 0], ["Ni", "4j", 0, 0.0725, 0.5], ["Ga", "2a", 0, 0, 0], ["Ga", "2c", 0.5, 0, 0.5], ["Ga", "4j", 0, 0.2096, 0.5]], "relaxed_in": "r²SCAN", "starting_structure": "a calculated one from the Materials Project"}, "ground_state": {"method": "r²SCAN", "program": "our DFT code", "energy_above_hull_meV_per_atom": 0, "magnetic_order": "antiferromagnetic", "kind_of_order_is_decided_in_this_method": false}, "notes_on_the_results": {"notes": ["Within 1.5 eV of the Fermi level the density of states, per eV and atom and averaged over about 0.1 eV, is highest (5.20) at the upper end of that range. Within 1.5 eV of the Fermi level it is lowest (0.70) at +0.20 eV.", "The remaining notes are on the crystal's structure and ground state.", "The magnetic order is undecided, since the lowest states are too close to rank with confidence.", "A distortion to a lower symmetry strains the crystal by up to 0.2%, which is averaged out in the structure that is given."]}, "run_times": {"this_property": ["Our DFT code, r²SCAN single point with density of states (16 atoms, 144 k-points, 1,152-point k-mesh for the density of states, spin-polarised): 8.9 min on 16 vCPUs (AMD EPYC)."]}}